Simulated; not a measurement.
{"formula": "C7H9NO", "space_group": "Pc", "property": "band gap under pressure", "method": {"name": "r²SCAN+rVV10, from cells of slightly less and more volume with the shape and atoms relaxed, at 0 K", "program": "dft", "known_error": "In our tests of r²SCAN on nine mostly stiff crystals without moments, the gap's dE/d ln V was on average 1.0 eV from the measured one and its dE/dP 7 meV per GPa, though a soft crystal's error per GPa can be many times that."}, "notes": ["Its molecules, chains or layers are only weakly bound to one another, so the modulus, and any slope per GPa, is rough.", "The remaining notes are on the crystal's structure and ground state.", "In a crystal of molecules, the gap in r²SCAN+rVV10 was typically 35 to 45% narrower than by G₀W₀ in our tests."], "caution": "Some of these results are doubtful; see the notes after them.", "structure": {"cell": {"a": 5.483, "b": 7.705, "c": 7.733, "beta": 111.73}, "sites": [["C", "2a", 0, 0.1294, 0], ["C", "2a", 0.0461, 0.2997, 0.748], ["C", "2a", 0.255, 0.1743, 0.1168], ["C", "2a", 0.2974, 0.3442, 0.8683], ["C", "2a", 0.4043, 0.2833, 0.0503], ["C", "2a", 0.8977, 0.1911, 0.8172], ["C", "2a", 0.9344, 0.3617, 0.5507], ["H", "2a", 0.056, 0.4633, 0.5266], ["H", "2a", 0.2358, 0.0413, 0.3397], ["H", "2a", 0.4141, 0.4272, 0.8156], ["H", "2a", 0.4875, 0.1765, 0.3956], ["H", "2a", 0.6034, 0.3173, 0.139], ["H", "2a", 0.5637, 0.0659, 0.7552], ["H", "2a", 0.7359, 0.4129, 0.5157], ["H", "2a", 0.9219, 0.2558, 0.4528], ["H", "2a", 0.8805, 0.0468, 0.0507], ["O", "2a", 0.6555, 0.1469, 0.6977], ["N", "2a", 0.3678, 0.0984, 0.2941]], "relaxed_in": "r²SCAN+rVV10", "starting_structure": "a measured one from the Crystallography Open Database"}, "values": {"gap_slope_with_pressure_meV_per_GPa": 5.1, "gap_slope_with_log_volume_eV": -0.05, "least_direct_gap_slope_with_log_volume_eV": -0.25, "hydrostatic_bulk_modulus_GPa": 10.6}, "ground_state": {"method": "r²SCAN+rVV10", "program": "dft", "energy_above_hull_meV_per_atom": 125, "band_gap_eV": 3.88, "magnetic_order": "none"}, "notes_on_the_results": {"notes": ["With 2% less and more volume (steps of 0.02 in ln V), and the shape and atoms relaxed, the pressure changes by +0.23 and −0.20 GPa, which is a bulk modulus of 10.6 GPa. Each 1% of volume changes a by 0.16%, b by 0.71% and c by 0.20%, and the angles too.", "The r²SCAN+rVV10 gap changes by +1 meV when squeezed and by −1 meV when stretched, so dE/d ln V is −0.05 eV and dE/dP is 5.1 meV per GPa.", "The least direct gap changes by +5 meV when squeezed and by −5 meV when stretched, so its dE/d ln V is −0.25 eV and its dE/dP is 23.5 meV per GPa.", "A slope of under 1 eV in the volume is within the method's error, so even its sign is unsure.", "The remaining notes are on the crystal's structure and ground state.", "Its volume ends 6% smaller than in the measured structure from which it began. The calculation leaves out thermal and zero-point expansion."]}, "run_times": {"this_property": ["r²SCAN+rVV10 relaxation in a fixed cell, 9 runs (36 atoms, 150 k-points): from 19 s (1 step) to 95 s (8 steps) on 16 vCPUs (Intel Xeon), summing to 7.9 min.", "r²SCAN+rVV10 single point with band energies, 3 runs (36 atoms, 36 k-points): from 12 s to 31 s (both of those: bands at 59 k-points) on 16 vCPUs (Intel Xeon), summing to 61 s.", "Together these used 2.4 vCPU-hours."]}}